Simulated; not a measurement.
{"defect": "a dangling bond on Si, backed by two Si and one O", "passivant": "As in place of the Si", "place": "0.5 Å into the Si from interface 1, the upper (001) face of Si under HfO₂", "stack": "HfO₂ on Si(001)", "series": ["one dangling bond's passivants (at H113, a dangling bond on Si, backed by two Si and one O) in a stack of HfO₂ on Si(001), by the passivant", "As in place of the Si on the dangling bonds in a stack of HfO₂ on Si(001)"], "model": "The clean cell has 237 atoms and is 10.9 × 10.9 Å in the plane. It repeats 17 Å of Si and 14 Å of amorphous HfO₂, with no vacuum. The cell is a periodic stack of 17 Å of Si(001), at its own r²SCAN lattice in the plane, and 14 Å of amorphous HfO₂, of about 10.0 g/cm³. The channel's two faces have 24 Si–O and 4 Si–H bonds, and 2 Si–Si between their own atoms. The film has just enough oxygen to close every shell. The learned potentials NEP89 and PET-MAD melted the film and cooled it over about 160 ps, with restraints that kept the faces' chosen bonds, the layers and a small dipole, and kept it from crystallising. It was chosen from several such quenches for a clean gap and a weak field in the channel, in r²SCAN. r²SCAN made and undid 24 defects in it, to let it settle, and relaxed its atoms and its period. A real interface has many local structures, and this is only one model.", "method": "Plane-wave PAW DFT in our DFT code, with waves that fade out about a cutoff of 510 eV and end at 561, the one k-point (¼, ¼, ¼) and 0.01 eV of Gaussian smearing. The meta-GGA r²SCAN and the screened hybrid HSE06 each relaxed all the atoms, at a fixed lattice. The learned potential PET-MAD, which knows no charge, relaxed 10 starts of the bare defect and 15 with the passivant, and proposed their forms. Rough neutral single points, and then the relaxed states' orbitals, suggested which charges could be stable with the Fermi level between about -1.6 and 2.7 eV on HSE06's scale below. No charge past ±4 was tried, nor past ±2 in a cell that differs from the clean one only by an O atom or an added H. r²SCAN relaxed the likeliest forms, and any that were built by rule, with the charge +1, 0 or −1 when bare and 0, −1 or −2 with the passivant. HSE06 relaxed the lowest of them, and further starts. Each charge's lowest state was then solved again with a free spin and a search for lower electronic states. A charge counts only if it stays at the defect, and its periodic images are removed by this study's own solution of Komsa and Pasquarello's model for layered dielectrics. The single points are only of the charges that HSE06 holds. So small a cell can't show a shallow level. A layer's band edges are calculated apart, in the same functional on a k-mesh, and lined up by the potential at its inner atoms. They are the bulk material's, and lack a thin layer's confinement, though a monolayer's are those of the lone sheet. A crystal's have r²SCAN's shift from spin–orbit coupling, which nothing else has, and a glass's lie in the tails of its bands. No energy has vibrations or temperature.", "known_errors": "Against 10 measured activation energies of H₂'s reaction with dangling bonds and of the H's loss, with zero-point terms, HSE06 was 0.35 eV off on average (16% of their size). That missed our marks, but beat predicting no change between like cases. The others' mean misses were: HISS 0.36 eV (17%), r²SCAN 0.39 eV (18%). At the Si and Ge of a channel, its barriers counted from H₂ in the gas were on average 0.33 eV too low (21%), and its energies to free an H atom 0.48 eV too high (18%). Some of the measured barriers count from H₂ dissolved in the oxide, which could move that first error by 0.1 eV (6%) either way. Those are all in Si, SiGe, SiC or SiO₂, and no other material's, passivant's or step's energy was checked. r²SCAN's anharmonic X–H stretches were on average 2.6% from 12 measured ones, some of them on free surfaces. That failed our check, as it did no better between like cases than predicting no change. Against 10 measured levels of dangling bonds at Si and SiC under SiO₂, HSE06 was 0.58 eV off on average (28% of the gap). That failed our check, as it did no better between like cases than predicting no change. On Si its +1/0 levels were on average 0.31 eV too low (28%), and its 0/−1 levels 0.13 eV too high (12%). On SiC those of a C adatom over a second-layer C, which may not be the measured centre, were 2.01 eV too high (62%). Against 46 measured levels of main-group defects in bulk crystals, placed in the middle of such stacks' channels, HSE06 gave a value for 43, and was 0.13 eV off on average (7% of the gap). That missed our marks, but beat predicting no change between like cases. Against 24 measured levels of transition metals placed likewise, HSE06 was 0.18 eV off on average (13% of the gap). That passed our check. Against 9 measured levels in insulators, which are less surely assigned, HSE06 gave a value for 7, and was 0.54 eV off on average (8% of the insulator's calculated gap), mostly too low. That missed our marks, but beat predicting no change between like cases. Against 36 measured valence offsets at insulators, HSE06 was 0.73 eV off on average (36% of their size), mostly too low. That missed our marks, but beat predicting no change between like cases. HSE06's isotropic hyperfine couplings were a median of 22% from 9 measured ones. That missed our marks, but beat predicting no change between like cases. This stack's HSE06 barrier for holes from Si into amorphous HfO₂, as a mean over its interfaces, is 0.20 eV (8%) under the median of 6 laboratories' measurements, which span 0.6 eV. This stack's HSE06 barrier for electrons from the valence edge of Si into amorphous HfO₂, as a mean over its interfaces, is 0.07 eV (2%) under one laboratory's measurement. A 4×4 k-mesh moved r²SCAN's formation energies of seven defects by up to 0.03 eV (about 1%) in a stack on Si that is 12 Å wide, and a Si vacancy's by 0.18 eV (about 5%) in one of 11 Å. The search for forms had one round unless the method says two, and it can miss a lower one, above all in a glass. After one round, a harder search put some charge over 0.1 eV lower in r²SCAN in 18 of 70 random defects, by 0.55 eV on average (19% of those formation energies) and up to 1.3. After two, a third round did so in 8 of 50 others, by 0.47 eV on average (23% of those formation energies) and up to 1.0. A state with fewer than two unpaired electrons had our DFT code's light search for lower electronic states, and its standard one lowered none of 180 such states. In 139 defects, VASP's r²SCAN levels on the same structures differed by 0.02 eV on average (0.8% of the first layer's HSE06 gap). In 73 cases drawn at random, a wider search from another seed found a passivated form over 0.1 eV lower in r²SCAN for 21, by up to 3.44 eV (74% of its binding energy). In 69 cases, VASP's r²SCAN binding energy on the same structures differed by 0.03 eV on average (0.5%).", "conventions": "Edges, levels and orbitals count from each functional's own valence edge of Si, where that layer comes nearest to the bare defect. A built-in field makes that edge vary with depth, which moves any energy that changes the charge. A binding energy is what it takes to remove the passivant, and a reaction energy is negative where passivation gives energy off. A solid element has its r²SCAN structure, with rVV10 for As, a dense k-mesh, and no spin unless it's Cr, Mn, Fe, Co or Ni. An energy at an edge or at mid-gap has the Fermi level there in Si, and each defect in its lowest held charge. Atoms keep their numbers in the clean stack, added ones follow those, and z runs across the layers. Each near atom is at its periodic image nearest the defect, so a bond may cross the cell's edge. An IAO charge is an atom's charge in our DFT code's intrinsic atomic orbitals.", "band_edges_eV": {"HSE06": {"Si": {"valence": 0.0, "conduction": 1.13}, "amorphous HfO₂": {"valence": -2.18, "conduction": 3.38}}, "HISS": {"Si": {"valence": 0.0, "conduction": 1.41}, "amorphous HfO₂": {"valence": -2.5, "conduction": 3.86}}, "TASK": {"Si": {"valence": 0.0, "conduction": 1.0}, "amorphous HfO₂": {"valence": -1.91, "conduction": 3.41}}, "r²SCAN": {"Si": {"valence": 0.0, "conduction": 0.76}, "amorphous HfO₂": {"valence": -1.67, "conduction": 2.78}}, "G₀W₀ from HSE06, in the bulk crystal, on HSE06's scale, with no like correction to the defect's levels": {"known_error": "G₀W₀'s edges aren't shown to be better than the hybrids'. It has no vertex terms or vibrations, its gap of Si is 1.41 eV, or 26% over the 1.12 measured at room temperature, and a start from r²SCAN made seven crystals' gaps 6 to 15% narrower.", "Si": {"valence": -0.55, "conduction": 0.86}}}, "reaction_energy_at_mid-gap_eV": {"exchanging atoms with grey As and Si": {"HSE06": -0.15, "HISS": -0.13, "r²SCAN": -0.1}}, "effect on the gap of Si": {"bare, it has a deep level in the gap; with the passivant, it has a deep level in the gap": ["HSE06", "HISS", "TASK"], "bare, it is neutral across the gap; with the passivant, it has a deep level in the gap": ["r²SCAN"]}, "lowest_held_charges_as_the_Fermi_level_rises_through_that_gap": {"bare": {"HSE06": ["+1", "0", "−1"], "HISS": ["+1", "0", "−1"], "TASK": ["0", "−1"], "r²SCAN": ["0"]}, "passivated": {"HSE06": ["0", "−2"], "HISS": ["0", "−1", "−2"], "TASK": ["0", "−1", "−2"], "r²SCAN": ["0", "−1", "−2"]}}, "charge_transition_levels_eV": {"bare": {"+1/0": {"HSE06": 0.29, "HISS": 0.42, "TASK": -0.03, "r²SCAN": 0.0}, "0/−1": {"HSE06": 1.03, "HISS": 1.36, "TASK": 0.91, "r²SCAN": 0.78}}, "passivated": {"0/−1, which are never the lowest together in HSE06": {"HSE06": 0.97, "HISS": 1.14, "TASK": 0.51, "r²SCAN": 0.57}, "0/−2": {"HSE06": 0.95, "HISS": 1.18, "TASK": 0.61, "r²SCAN": 0.61}, "−1/−2, which are never the lowest together in HSE06": {"HSE06": 0.93, "HISS": 1.21, "TASK": 0.7, "r²SCAN": 0.65}}}, "agreement_of_the_functionals": {"all_give_the_reaction_with_the_elements_one_sign": true}, "bare_at_mid-gap_in_HSE06": [{"charge": "0", "net_spin_moment_mu_B": 1, "atoms": [{"atom": "Si102", "bonds_angstrom": {"O107": 1.667, "Si94": 2.357, "Si93": 2.361}, "bond_angles_degrees": [107.6, 109.0, 112.9], "iao_charge": 0.51, "iao_charge_in_the_clean_stack": 0.67}], "largest_move_of_a_host_atom_angstrom": {"within 5 Å": 0.02, "beyond": 0.01}, "hirshfeld_spins": {"Si102": 0.56}, "hyperfine_couplings_MHz": [{"atom": "Si102", "isotope": "Si-29", "isotropic": -468.7, "principal_values": [-597.8, -406.0, -402.2]}, {"atom": "Si93", "isotope": "Si-29", "isotropic": -34.2, "principal_values": [-49.1, -27.6, -26.0]}, {"atom": "O107", "isotope": "O-17", "isotropic": -32.9, "principal_values": [-46.6, -26.4, -25.7]}, {"atom": "Si94", "isotope": "Si-29", "isotropic": -24.9, "principal_values": [-36.7, -20.0, -18.1]}], "localised_orbitals": [{"eV": -0.14, "spin": "up", "filling": 1.0, "share_on_the_near_atoms": 0.47, "largest_shares": {"Si102": 0.21, "Si93": 0.06, "Si85": 0.04, "Si74": 0.04}}, {"eV": 1.49, "spin": "down", "filling": 0.0, "share_on_the_near_atoms": 0.46, "largest_shares": {"Si102": 0.21, "Si94": 0.04, "Si93": 0.04, "Si85": 0.03}}], "included_correction_for_periodic_images_eV": 0.0}], "passivated_in_HSE06": [{"charge": "0", "net_spin_moment_mu_B": 0, "atoms": [{"atom": "As238", "bonds_angstrom": {"O107": 1.836, "Si94": 2.433, "Si93": 2.442}, "bond_angles_degrees": [99.4, 101.1, 104.6], "iao_charge": 0.38}], "new_bonds_angstrom": {"Si93–As238": 2.44, "Si94–As238": 2.43, "O107–As238": 1.84}, "largest_move_of_a_host_atom_angstrom": {"within 5 Å": 0.09, "beyond": 0.02}, "included_correction_for_periodic_images_eV": 0.0, "near_atoms_angstrom": {"As238": [0.0, 0.0, 0.0], "O107": [-1.21, -1.33, 0.39], "Si94": [1.36, -1.09, -1.7], "Si93": [-1.23, 1.56, -1.42], "O139": [0.25, -1.53, 2.9], "Si101": [-2.27, -2.42, -0.24], "O108": [2.75, -2.0, 1.02], "O177": [-1.87, 0.59, 3.06], "Si97": [2.47, -2.7, -0.45], "Si103": [-2.68, 2.76, 0.09], "Si85": [-2.57, 0.26, -2.88], "O227": [2.74, 0.42, 2.79], "O199": [0.67, 1.35, 3.66], "Si86": [0.13, -2.37, -3.2], "O106": [1.34, -3.82, 0.2], "Si88": [0.16, 2.95, -2.79], "Si81": [2.91, 0.31, -2.82]}}, {"charge": "−1", "net_spin_moment_mu_B": 1, "atoms": [{"atom": "As238", "bonds_angstrom": {"Si93": 2.368, "Si94": 2.372}, "bond_angles_degrees": [102.3], "iao_charge": -0.07}, {"atom": "O123", "bonds_angstrom": {"Si5": 1.63, "Hf169": 2.044}, "bond_angles_degrees": [140.5], "iao_charge": -0.86, "iao_charge_in_the_clean_stack": -0.88}, {"atom": "Hf211", "bonds_angstrom": {"O184": 1.975, "O181": 1.987, "O175": 2.05, "O131": 2.075, "O202": 2.077}, "iao_charge": 1.54, "iao_charge_in_the_clean_stack": 1.56}, {"atom": "O128", "bonds_angstrom": {"Hf220": 1.939, "Hf136": 1.984}, "bond_angles_degrees": [131.0], "iao_charge": -0.74, "iao_charge_in_the_clean_stack": -0.74}, {"atom": "Hf215", "bonds_angstrom": {"O233": 1.952, "O221": 1.983, "O151": 2.031, "O161": 2.093, "O158": 2.332}, "iao_charge": 1.59, "iao_charge_in_the_clean_stack": 1.61}, {"atom": "Hf166", "bonds_angstrom": {"O139": 2.061, "O226": 2.108, "O219": 2.125, "O107": 2.131, "O177": 2.149, "O132": 2.243, "O229": 2.597}, "iao_charge": 1.61, "iao_charge_in_the_clean_stack": 1.59}, {"atom": "O178", "bonds_angstrom": {"Hf205": 2.072, "Hf142": 2.186, "Hf135": 2.221}, "bond_angles_degrees": [93.3, 95.9, 98.2], "iao_charge": -0.82, "iao_charge_in_the_clean_stack": -0.83}], "new_bonds_angstrom": {"Si93–As238": 2.37, "Si94–As238": 2.37, "O107–Hf166": 2.13}, "broken_bonds_angstrom": {"O123–Hf211": 3.14, "O128–Hf215": 2.9, "Hf166–O178": 2.94}, "largest_move_of_a_host_atom_angstrom": {"within 5 Å": 1.04, "beyond": 0.49}, "hirshfeld_spins": {"As238": 0.68}, "hyperfine_couplings_MHz": [{"atom": "As238", "isotope": "As-75", "isotropic": 9.4, "principal_values": [-227.4, -224.3, 479.9]}, {"atom": "Si88", "isotope": "Si-29", "isotropic": -44.4, "principal_values": [-53.2, -40.5, -39.5]}, {"atom": "Si81", "isotope": "Si-29", "isotropic": -34.9, "principal_values": [-43.6, -31.0, -30.1]}, {"atom": "O107", "isotope": "O-17", "isotropic": -19.4, "principal_values": [-29.2, -14.5, -14.4]}], "localised_orbitals": [{"eV": 1.09, "spin": "down", "filling": 0.0, "share_on_the_near_atoms": 0.79, "largest_shares": {"As238": 0.51}}], "included_correction_for_periodic_images_eV": 0.01}, {"charge": "−2", "net_spin_moment_mu_B": 0, "atoms": [{"atom": "As238", "bonds_angstrom": {"Si93": 2.31, "Si94": 2.316}, "bond_angles_degrees": [100.5], "iao_charge": -0.47}, {"atom": "O123", "bonds_angstrom": {"Si5": 1.628, "Hf169": 2.037}, "bond_angles_degrees": [141.8], "iao_charge": -0.86, "iao_charge_in_the_clean_stack": -0.88}, {"atom": "Hf211", "bonds_angstrom": {"O184": 1.969, "O181": 1.99, "O175": 2.046, "O131": 2.069, "O202": 2.078}, "iao_charge": 1.53, "iao_charge_in_the_clean_stack": 1.56}, {"atom": "O128", "bonds_angstrom": {"Hf220": 1.942, "Hf136": 1.989}, "bond_angles_degrees": [130.8], "iao_charge": -0.74, "iao_charge_in_the_clean_stack": -0.74}, {"atom": "Hf215", "bonds_angstrom": {"O233": 1.946, "O221": 1.978, "O151": 2.032, "O161": 2.096, "O158": 2.346}, "iao_charge": 1.58, "iao_charge_in_the_clean_stack": 1.61}, {"atom": "Hf166", "bonds_angstrom": {"O139": 2.066, "O107": 2.08, "O226": 2.115, "O219": 2.141, "O177": 2.153, "O132": 2.255, "O229": 2.535}, "iao_charge": 1.6, "iao_charge_in_the_clean_stack": 1.59}, {"atom": "O178", "bonds_angstrom": {"Hf205": 2.062, "Hf142": 2.202, "Hf135": 2.207}, "bond_angles_degrees": [94.2, 95.7, 98.3], "iao_charge": -0.82, "iao_charge_in_the_clean_stack": -0.83}], "new_bonds_angstrom": {"Si93–As238": 2.31, "Si94–As238": 2.32, "O107–Hf166": 2.08}, "broken_bonds_angstrom": {"O123–Hf211": 3.22, "O128–Hf215": 2.88, "Hf166–O178": 2.91}, "largest_move_of_a_host_atom_angstrom": {"within 5 Å": 1.17, "beyond": 0.54}, "localised_orbitals": [{"eV": 0.7, "spin": "both", "filling": 1.0, "share_on_the_near_atoms": 0.81, "largest_shares": {"As238": 0.54}}], "included_correction_for_periodic_images_eV": 0.14}], "higher_forms_with_the_passivant": {"charge 0": {"r²SCAN": [{"eV_higher": 0.96, "net_spin_moment_mu_B": 0, "new_bonds_angstrom": {"Si93–As238": 2.36, "Si94–As238": 2.36, "O107–Hf166": 2.23}, "broken_bonds_angstrom": {"O123–Hf211": 3.0}}]}}, "run_times": ["r²SCAN relaxation in our DFT code, 8 runs (236 to 237 atoms): 110 to 306 s each on 16 vCPUs (AMD EPYC).", "search of the defect's forms with the learned potential PET-MAD, 2 runs (236 atoms): 149 to 177 s each on 16 vCPUs (AMD EPYC, Intel Xeon).", "r²SCAN single point with a search for lower states in our DFT code, 4 runs (236 to 237 atoms): 206 to 515 s each on 16 vCPUs (AMD EPYC).", "r²SCAN rough single points on the proposed forms in our DFT code, 3 runs (236 atoms): 78 to 251 s each on 16 vCPUs (AMD EPYC, Intel Xeon).", "HSE06 relaxation in our DFT code (237 atoms): 712 s on 16 vCPUs (AMD EPYC).", "HSE06 single point with a search for lower states in our DFT code, 4 runs (236 to 237 atoms): 973 to 1,261 s each on 32 vCPUs (AMD EPYC).", "HSE06 relaxation in our DFT code, 3 runs (236 atoms): 26 to 41 s each on one H200.", "HISS single point with a search for lower states in our DFT code, 5 runs (236 atoms): 71 to 82 s each on one H100.", "HISS single point with a search for lower states in our DFT code (237 atoms): 1,365 s on 32 vCPUs (AMD EPYC).", "HISS single point with a search for lower states in our DFT code (236 atoms): 82 s on one H200.", "TASK single point with a search for lower states in our DFT code, 4 runs (236 to 237 atoms): 240 to 639 s each on 16 vCPUs (AMD EPYC).", "r²SCAN relaxation in our DFT code, 6 runs (236 to 237 atoms): 15 to 31 s each on one H100.", "r²SCAN single point with a search for lower states in our DFT code, 3 runs (236 atoms): 17 to 24 s each on one H100.", "HSE06 relaxation in our DFT code, 3 runs (236 atoms): 23 to 49 s each on one H100.", "HSE06 single point with a search for lower states in our DFT code, 3 runs (236 atoms): 55 to 66 s each on one H100.", "TASK single point with a search for lower states in our DFT code, 3 runs (236 atoms): 16 to 19 s each on one H100."]}